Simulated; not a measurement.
{"formula": "ScMnIn5", "space_group": "P4/mmm", "property": "electric field gradients and quadrupole couplings", "method": {"name": "r²SCAN", "program": "dft", "known_error": "In our tests on 74 crystals, none a known magnet or with a U, 83 quadrupole couplings lay typically 10% from the measured ones, but small ones can be far off, and in four salts with nearly degenerate d orbitals Fe's Mössbauer splittings were mostly 1.6 to 3 times too large."}, "notes": ["The gradients are for atoms at rest. Vzz is the tensor's principal value of largest size. A coupling is the size of eQVzz/h, for the isotope's tabulated quadrupole moment Q (Stone, IAEA, INDC(NDS)-0833, 2021). A site's number counts its element's sites in the structure's order.", "Spin–orbit coupling is left out, which can move the gradients at and beside In. In our tests it moved some heavy elements' by next to nothing, and Bi's in Bi₂Se₃ by over half.", "The gradients are those of the magnetic state, whose order, uneven filling of the orbitals or slight distortion can give a site a gradient or an asymmetry that the structure's symmetry forbids. Where it makes a site's atoms differ, the largest is given. An NQR line leaves out the hyperfine field of that order, which would split it.", "The remaining notes are on the crystal's structure and ground state.", "r²SCAN can give a metal moments that are too large, or that the real one lacks, and can choose the wrong order."], "caution": "Some of these results are doubtful; see the notes after them.", "values": {"sites": {"Sc": {"Vzz_1e21_V_per_m2": -1.22, "asymmetry": 0.0, "isotope": "45Sc", "quadrupole_coupling_size_MHz": 6.47, "highest_NQR_line_MHz": 1.39}, "Mn": {"Vzz_1e21_V_per_m2": 0.54, "asymmetry": 0.0, "isotope": "55Mn", "quadrupole_coupling_size_MHz": 4.35, "highest_NQR_line_MHz": 1.3}, "In1": {"Vzz_1e21_V_per_m2": 7.55, "asymmetry": 0.0, "Vzz_axis": "along c", "isotope": "115In", "quadrupole_coupling_size_MHz": 141, "highest_NQR_line_MHz": 23.5}, "In2": {"Vzz_1e21_V_per_m2": 15.4, "asymmetry": 0.48, "Vzz_axis": "at right angles to c", "isotope": "115In", "quadrupole_coupling_size_MHz": 288, "highest_NQR_line_MHz": 47.1}}}, "structure": {"cell": {"a": 4.637, "c": 7.362}, "sites": [["Sc", "1a", 0, 0, 0], ["Mn", "1b", 0, 0, 0.5], ["In", "1c", 0.5, 0.5, 0], ["In", "4i", 0, 0.5, 0.2918]], "relaxed_in": "r²SCAN", "starting_structure": "a calculated one from the Alexandria database"}, "ground_state": {"method": "r²SCAN", "program": "dft", "energy_above_hull_meV_per_atom": 5, "magnetic_order": "antiferromagnetic"}, "notes_on_the_results": {"notes": ["By Löwdin's projections, In1's p orbital along the axis of Vzz holds 0.62 electrons, and the two across it 0.76 each on average; In2's p orbital along the axis of Vzz holds 0.57 electrons, and the two across it 0.80 each on average. These counts move charge from anions to cations, so they compare only between sites with like neighbours, and to about 0.03 electron. In our tests such counts followed large changes of a gradient, but not always those of about 10%.", "At Sc and Mn, a coarser mesh of k-points may change the gradient by up to a quarter, or by 0.04 × 10²¹ V/m² where it is small."]}, "run_times": {"this_property": ["r²SCAN single point with electric field gradients, 2 runs (14 atoms, spin-polarised): 10 s (288 k-points) and 18 s (588 k-points) on 16 vCPUs (AMD EPYC).", "r²SCAN single point (14 atoms, 288 k-points, spin-polarised): 13 s on 16 vCPUs (AMD EPYC).", "Together these used 11 vCPU-minutes."]}}